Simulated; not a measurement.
{"formula": "WO3", "space_group": "P-1", "property": "point defect", "of": {"defect": "interstitial Cu"}, "method": {"name": "HSE06 supercell at one k-point, with the atoms held where r²SCAN left them after a search in PBEsol, and corrected for its size", "program": "VASP 6.6.1, with our DFT code for the band gap and the permittivities, and pydefect 0.10.1 for the correction", "known_error": "This sort of defect wasn't checked systematically, but donors' levels deeper than 0.1 eV were 0.3 eV from measured ones on average, and anion vacancies' 0.5 eV."}, "notes": ["Charges from +3 to −1 were calculated, in a supercell of 64 atoms whose images lie 10.5 Å apart. There, at one mean-value k-point, away from Γ, VASP relaxed 14 defect structures with PBEsol, and then, with r²SCAN, the best at each charge that the defect held. A relaxation stops, often at its first step in the second functional, once it is predicted to gain under 4 meV more in the first or 8 meV in the second, and that gain is counted. One that runs out of steps may have up to 50 meV left. The size correction (after Kumagai and Oba) uses a static permittivity of 11 to 79 by axis.", "Each charge's spin was chosen in PBEsol, at a k-point that splits degenerate levels, so a higher one may be the true one. Only its likeliest places were calculated, so a lower one may have been missed. Only the nearest neighbours are listed, so longer bonds may be left out.", "In such a compound of W, HSE06's gap may be too wide as well as too narrow, and the levels' depths err with it.", "The remaining notes are on the crystal's structure and ground state.", "The gap in r²SCAN is typically 20 to 30% too narrow, by our tests."], "caution": "Some of these results are doubtful; see the notes after them.", "structure": {"cell": {"a": 7.361, "b": 7.525, "c": 7.734, "alpha": 89.02, "beta": 89.31, "gamma": 89.33}, "sites": [["W", "2i", 0.2429, 0.022, 0.284], ["W", "2i", 0.2488, 0.5244, 0.2167], ["W", "2i", 0.2514, 0.5292, 0.7192], ["W", "2i", 0.257, 0.0267, 0.7815], ["O", "2i", -0.0001, 0.9667, 0.2828], ["O", "2i", 0.0019, 0.4663, 0.7805], ["O", "2i", 0.2178, 0.5351, 0.4947], ["O", "2i", 0.2154, 0.0342, 1.0052], ["O", "2i", 0.2169, 0.2586, 0.276], ["O", "2i", 0.214, 0.7588, 0.7693], ["O", "2i", 0.2855, 0.7589, 0.2246], ["O", "2i", 0.2835, 0.2585, 0.731], ["O", "2i", 0.2823, 0.488, 0.9947], ["O", "2i", 0.2843, 0.9871, 0.5054], ["O", "2i", 0.4979, 0.4655, 0.282], ["O", "2i", 0.4996, 0.0331, 0.2153]], "relaxed_in": "r²SCAN", "starting_structure": "a measured one from the Crystallography Open Database"}, "values": {"host_band_gap_eV": 2.97, "stable_charges": [3, 2, 1, 0], "further_charges_may_be_stable": true, "transition_levels": [{"charges": "+3/+2", "above_valence_band_eV": 0.18, "below_conduction_band_eV": 2.79}, {"charges": "+2/+1", "above_valence_band_eV": 2.22, "below_conduction_band_eV": 0.75}, {"charges": "+1/0", "above_valence_band_eV": null, "below_conduction_band_eV": null}]}, "ground_state": {"method": "r²SCAN", "program": "our DFT code", "energy_above_hull_meV_per_atom": 0, "magnetic_order": "none"}, "notes_on_the_results": {"notes": ["VASP then ran HSE06 on three of the defect's structures and on the perfect cell, with the atoms held. Those are the states that were stable in r²SCAN or might become so, and the hybrid hasn't tested any other charge. The valence-band top is the perfect cell's highest level, moved by r²SCAN's step from its k-point to the true top, and the gap of 3.0 eV is HSE06's by our DFT code. These values leave out spin–orbit coupling, which narrows the ground state's gap by 0.05 eV.", "As the Fermi level rises through the gap, the defect's charge goes from +3 to +2, then +1, then 0. (+3/+2) lies 0.18 eV above the valence-band top and 2.79 eV below the conduction-band bottom. (+2/+1) lies 2.22 eV above the valence-band top and 0.75 eV below the conduction-band bottom. (+1/0) isn't settled: at a charge of 0, its electron might trap itself in so polar a crystal, and no distortion that would trap it was calculated. It isn't known whether the defect can turn negative.", "Counting from the valence-band top, the study from r²SCAN's energies, in the same gap, has (+3/+2) at 0.74 eV; (+2/+1) at 2.07 eV; (+1/0) not settled.", "At a charge of +1, it has 4 O at 1.99 to 2.42 Å. At a charge of +2, with one unpaired electron and 72% of the atoms' spin on one Cu, it has 5 O at 1.98 to 2.30 Å. At a charge of +3, it has 4 O at 1.83 to 2.04 Å.", "Where Cu has a partly filled d or f shell, its levels are less sure, since its structures and spins are r²SCAN's, and a hybrid too can misplace such a shell. That near the valence-band top, and at so high a charge, (+3/+2) may not lie in the gap at all, given the error of the correction for the cell's size."]}, "run_times": {"this_property": ["Our DFT code, r²SCAN single point (32 atoms, 3×3×3 k-mesh): 17 s on 4 vCPUs (Intel Xeon 6975P-C).", "Our DFT code, HSE06 single point (32 atoms, 3×3×3 k-mesh): 2.1 min on 32 vCPUs (AMD EPYC).", "Our DFT code, r²SCAN single point with band energies (32 atoms, 48 k-points, bands at 4 k-points): 31 s on 16 vCPUs (Intel Xeon).", "Our DFT code, r²SCAN DFPT Γ-point phonons, permittivity and Born charges with their ground state (32 atoms, 36 k-points, further k-points of its own for the field's response): 4.0 min on 16 vCPUs (AMD EPYC).", "pydefect, finite-size charge corrections, 19 runs: 2 to 3 s each on 4 vCPUs (AMD EPYC), summing to 39 s.", "Its runs, timed or not, include those on the perfect crystal, and the semilocal search for the defect's structures."]}}